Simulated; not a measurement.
{"formula": "MgS", "space_group": "P6_3/m", "property": "relaxed structure and formation energy", "method": {"name": "r²SCAN+rVV10", "program": "dft"}, "notes": ["A learned potential took the relaxation's first steps, and DFT finished it. No distortion of lower symmetry was looked for, except any that an order of spins or orbitals brings, so the crystal may be unstable against one.", "The hull is built from a list of measured and predicted phases of these elements, in the same method. Most of those were relaxed by a learned potential and then loosely by DFT, which in a few left the potential's cell as it was.", "The formation energy is relative to hcp Mg and orthorhombic S₈.", "The gap in r²SCAN+rVV10 is typically 20 to 30% too narrow, by our tests."], "structure": {"cell": {"a": 9.57, "c": 4.105}, "sites": [["Mg", "6h", 0.0703, 0.4141, 0.25], ["S", "6h", 0.0883, 0.6832, 0.25]], "relaxed_in": "r²SCAN+rVV10", "before_relaxation": {"source": "a calculated one from the Alexandria database", "space_group": "P6_3/m", "cell": {"a": 9.647, "c": 4.144}, "sites": [["Mg", "6h", 0.0714, 0.4148, 0.25], ["S", "6h", 0.0867, 0.6823, 0.25]]}}, "values": {"formation_energy_eV_per_atom": -1.548, "energy_above_hull_meV_per_atom": 151, "cohesive_energy_eV_per_atom": 3.99, "band_gap_eV": 4.08, "gap_is_direct": false, "least_direct_gap_eV": 4.12, "density_g_per_cm3": 1.72, "volume_Å3_per_atom": 27.14, "magnetic_order": "none", "dimensions_of_bonding": 3, "is_polar": false, "nearest_neighbours_Å": {"Mg–S": 2.4}, "neighbours": {"Mg": "4 S (1 at 2.40, 2 at 2.44 and 1 at 2.49 Å) [MgS₄, with angles of 96, 114, 115 and 118°]", "S": "4 Mg (1 at 2.40, 2 at 2.44 and 1 at 2.49 Å)"}, "shortest_distances_of_other_pairs_Å": {"Mg–Mg": 3.31}, "lowest_mixture_of_other_formulas": [{"formula": "MgS2", "space_group": "Pa-3", "share_of_atoms": 0.75, "formation_energy_eV_per_atom": -1.138, "structure_is_by_analogy": true}, {"formula": "Mg", "share_of_atoms": 0.25}], "energy_above_that_mixture_meV_per_atom": -695}, "measured": ["Measured on MgS (Fm-3m): cohesive energy 739 kJ/mol (heats of formation).", "Measured on MgS (Fm-3m): cohesive energy 185 kcal/mol (298 K).", "Measured on MgS (Fm-3m): cohesive energy 4.04 eV per atom (with the zero-point energy taken out).", "Measured on MgS (cubic, Fm-3m): density 2.68 g/cm³ (298 K).", "Measured on MgS (Fm-3m): density 2.66 g/cm³ (calculated from X-ray cell).", "Measured on MgS (Fm-3m): formation enthalpy -1.83 eV/atom (298 K).", "Measured on MgS (Fm-3m): formation enthalpy -347 kJ/mol (298 K).", "Measured on MgS (Fm-3m): formation enthalpy -79.4 kcal/mol (298 K).", "Measured on MgS (Fm-3m): volume 17.61 Å³/atom (diffraction)."], "notes_on_the_results": {"notes": ["Through its 4 S, Mg shares edges with 2 Mg, and corners with 8 Mg (Mg–S–Mg 114 to 122°).", "The crystal lies 151 meV per atom above another structure of this formula, a measured one (COD 9008672) in space group Fm-3m. That structure has a formation energy of −1.699 eV per atom and 17.5 Å³ per atom, and is listed with 2 atoms in its primitive cell. On its own mesh of k-points, that structure's gap is 3.5 eV in r²SCAN+rVV10.", "No moments survive from a start with parallel spins.", "The band gap is indirect, from a point near k = (0.22, 0.22, 0) to Γ. At their nearest, the two edges' k-points lie 0.29 Å⁻¹ apart. The least direct gap lies at Γ. Here k is in the reciprocal axes of the conventional cell."], "on_the_method": {"known_error": "On compounds with a large volume per atom in our tests, it missed measured formation enthalpies by 0.06 eV per atom and volumes by 1.7% on average. Its competing phases and elements may have used any of our builds. Put on one zero, their energies agreed within 0.13 meV per atom in nine of ten, but about one magnetic run in fifty ended in another state."}}, "run_times": {"relaxation_and_ground_state": ["The learned potential PET-MAD, first guess at the structure, which DFT may not use (12 atoms): 14 s on 4 vCPUs (AMD EPYC).", "r²SCAN+rVV10 single point, 2 runs (12 atoms): 11 s (144 k-points) and 13 s (54 k-points, spin-polarised) on 4 vCPUs (AMD EPYC).", "r²SCAN+rVV10 relaxation (12 atoms, 54 k-points, 5 steps): 8 s on 16 vCPUs (AMD EPYC).", "r²SCAN+rVV10 single point with band energies (12 atoms, 54 k-points, bands at 58 k-points): 8 s on 16 vCPUs (AMD EPYC).", "r²SCAN+rVV10 single point with band energies (12 atoms, 54 k-points, bands at 18 k-points): 12 s on 4 vCPUs (AMD EPYC).", "Together these used 7.6 vCPU-minutes."]}}